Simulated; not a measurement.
{"formula": "PbTe", "space_group": "Fm-3m", "property": "sound speeds, the Debye temperature, and rough estimates of the thermal conductivity", "method": {"name": "Christoffel's equation for sound, starting from the crystal as relaxed in rev-vdW-DF2", "program": "VASP 6.6.1", "run_in": "rev-vdW-DF2", "by_quantity": ["Debye temperature, longitudinal speed of sound, transverse speed of sound: rev-vdW-DF2, from the elastic constants"], "in_general": "The elastic constants, from strained cells in the ground state's own method, give the speeds and the Debye temperature. Cahill's model gives the conductivity of a glass, and Slack's formula a rough one for the crystal, with no scattering calculated and the anharmonicity guessed from Poisson's ratio. In our test on 51 measured crystals, with r²SCAN's elastic constants, Slack's was typically off by a factor of 2.6, either way. The ground state's own program gives the stresses. Our own scripts fit the elastic constants to them, and apply the published formulas."}, "values": {"longitudinal_sound_speed_of_a_polycrystal_in_km/s": 3.06, "shear_sound_speed_of_a_polycrystal_in_km/s": 1.78, "Debye_mean_of_the_sound_speeds_in_km/s": 1.87, "highest_sound_speed_in_any_direction_in_km/s": 3.82, "lowest_sound_speed_in_any_direction_in_km/s": 1.32, "acoustic_impedance_of_a_polycrystal_in_MRayl": 24.6, "Debye_temperature_from_the_elastic_constants_in_K": 171, "least_lattice_thermal_conductivity_at_300_K_by_Cahill's_model_in_W/(m_K)": 0.34, "lattice_thermal_conductivity_at_300_K_by_Slack's_formula_in_W/(m_K)": 8.5}, "structure": {"cell": {"a": 6.518}, "sites": [["Pb", "4a", 0, 0, 0], ["Te", "4b", 0.5, 0.5, 0.5]], "relaxed_in": "rev-vdW-DF2", "starting_structure": "a measured one from the Crystallography Open Database"}, "notes_on_the_results": {"notes": ["Sound, from the elastic constants by VASP's rev-vdW-DF2: in a polycrystal 3.06 km/s lengthwise and 1.78 in shear, from a bulk modulus of 41.3 GPa, a shear modulus of 25.5 GPa and a density of 8.03 g/cm³. Its acoustic impedance is 24.6 MRayl.", "The three waves' speeds in km/s are 3.82, 1.32 and 1.32 along a. Over all directions they range from 1.32 to 3.82.", "Debye temperature: 171 K, from a mean speed of 1.87 km/s, which is over the single crystal's directions and weights the slowest waves most.", "Cahill's model gives 0.34 W/(m K) at 300 K for the conductivity that its lattice would have as a glass, which is roughly the least that it could have.", "Slack's formula gives 8.5 W/(m K) at 300 K, for 2 atoms in the primitive cell and a Grüneisen parameter of 1.47, which is only guessed from Poisson's ratio, 0.24. No scattering of phonons was calculated."]}, "run_times": {"this_calculation": ["The learned potential PET-OMat, finite-difference Hessian to precondition DFT's relaxation, 2 runs (2 atoms): 1 s each on 4 vCPUs (AMD EPYC).", "VASP, rev-vdW-DF2 relaxation in a fixed cell for the elastic constants, 2 runs (2 atoms, 7×7×7 k-mesh, 1 step): 27 to 28 s each on 16 vCPUs.", "Together these used 15 vCPU-minutes."]}}